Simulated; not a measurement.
{"series": "The residual resistivity of amorphous Mo–Si–N with about 40 at.% N", "what_changes": "the share of Si, in place of Mo", "about": "These values are gathered from the members' own records, and the series may have further members that aren't given here. A pair of members is compared in the methods that have both. The methods disagree on it if two put it in opposite orders, each by more than any stated margin, and it's otherwise too close to tell if one is within that margin. Signs are counted likewise. A percentage is null where the mean size is within the margin. Agreement between methods doesn't show that they're right.", "quantities": [{"quantity": "the residual resistivity, in µΩ·cm", "methods_and_checks": ["The Kubo–Greenwood formula on plane-wave DFT in VASP, with our own extrapolation from an added scattering rate η to none, in three glasses of about 140 atoms that a learned potential quenched, with their atoms at rest after relaxations by a learned potential and then PBEsol. The cells' scatter leaves a value unsure by several per cent or more, in all the methods alike, so close members' order is unsure. We haven't tested the size of the glass's cell, or the speed of its quench. This method missed its lab check on glasses. r²SCAN (or PBEsol, for one with moments) was off by a factor of 1.5 on average, where our limit for passing is 1.35, against the measured resistivities of 14 amorphous alloys of transition metals with Si, Al or N. It was too low for 12 of them, and sevenfold too low for the richest in Si. It also put two of Ti with Si in the wrong order, among three pairs that differ only in composition. All were of two elements, only one had N, and none had Cu, Ru, Rh, Ir, B, C, O or two transition metals."], "members": [{"member": "12.1 at.% Si", "note": "Its Si atoms have on average 1.7 N within 2.2 Å. So fast a quench keeps much of the melt's chemical order, and a real film may have more such bonds, and another resistivity.", "r²SCAN": 245.0, "PBEsol": 231.0, "LDA": 230.0}, {"member": "24.3 at.% Si", "note": "Above about 300 µΩ·cm, localisation and the functionals' too small gaps matter, so the true value may be far higher. In our lab check, glasses with 65% of Si or more came out too low, by up to sevenfold. Its Si atoms have on average 2.1 N within 2.2 Å. So fast a quench keeps much of the melt's chemical order, and a real film may have more such bonds, and another resistivity.", "r²SCAN": 410.0, "PBEsol": 372.0, "LDA": 369.0}], "agreement": {"margin": 10.0, "all methods": {"on_each_member's_sign": {"agree": 2, "disagree": 0}, "on_each_pair's_order": {"agree": 1, "disagree": 0}}, "PBEsol against r²SCAN": {"on_each_member's_sign": {"agree": 2, "disagree": 0}, "on_each_pair's_order": {"agree": 1, "disagree": 0}, "mean_difference": -26.0, "mean_absolute_difference_as_percent_of_the_mean_size": 7.9, "mean_absolute_difference_in_changes_between_members_as_percent_of_their_mean_size": 14.5}, "LDA against r²SCAN": {"on_each_member's_sign": {"agree": 2, "disagree": 0}, "on_each_pair's_order": {"agree": 1, "disagree": 0}, "mean_difference": -28.0, "mean_absolute_difference_as_percent_of_the_mean_size": 8.5, "mean_absolute_difference_in_changes_between_members_as_percent_of_their_mean_size": 15.8}}}]}